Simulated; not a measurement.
{"what": "The least recoil energy that knocks F off a surface, as in sputtering and in the ion step of plasma atomic layer etching", "surface": "bare W(110), then modified (added F: 12 in the cell, or 14.2 per nm²)", "kick": "It's given to the F atom, along the outward normal.", "series": "Other records change the material, its ending, the modifier, its coverage, the kicked atoms or the angle.", "method": "Born–Oppenheimer molecular dynamics in plane-wave PAW DFT, with r²SCAN in VASP, a cutoff of 400 eV and no dipole correction. It has a shifted 2×2 mesh, Gaussian smearing of 0.2 eV, whose free energy it follows, and the PAW files F and W.", "search": "The kicked atoms are given one common velocity, and the rest start still, at 0 K. Velocity Verlet moves them on VASP's forces, with no thermostat and a time step that keeps each move under about 0.1 Å. As bonds stretch, the electrons are solved again from spin-polarised starts, and a lower state is taken. A trial near the threshold then goes back to about where that state became the lower. The energy that it still gains is added to the outward motion of the kicked atoms and their ligands. A trial ends once the leading atom has turned back, or has come clear, with whatever it carries, by 2.5 Å more than the covalent radii's sum and at least 4 Å, or by 0.8 Å less once it's over the whole slab and pulled by under 0.2 eV/Å. One that does neither in 1.6 ps or 700 steps, or that nears the slab's next image, counts as not leaving. One that is clear counts as leaving if it has energy to spare. That is its kinetic energy along the normal, less the binding that remains and the numerical drift of the total energy, of which a hot molecule, or one with atoms that weren't kicked, is charged only its rise's share. The binding comes from the slab and the fragment calculated apart, each neutral and as it stands. Kicks are tried until one that takes it off and one that doesn't lie within 6%. That assumes that a stronger kick never does less, which can fail where the atom runs into others or can take them with it. Where that seemed likely, a weaker kick was tried too.", "limits": "This is one site and one direction, and counts only the first flight. What leaves is taken to be neutral, and the electrons stay in their lowest state that was found. Their total spin is free to change, which a real flight may be too quick for, and would then cost more. There are no vibrations, which would spread the threshold, and no spin–orbit coupling, which would lower it for a heavy open-shell atom. It isn't the ion energy at which sputtering begins, since an ion passes on only part of its energy, and that has to be turned outwards.", "check_against_measurements": "Three thresholds in r²SCAN were checked against electron-beam damage. A threshold's largest part is the energy to free an atom, which was checked by 24 elements' cohesive energies, without zero-point or spin–orbit terms. In r²SCAN those are a mean of 0.36 eV (6%) off, and the differences between elements 0.51 eV (25%), of which 94% have the right sign. The three thresholds meet the marks that were set beforehand, but those differences miss theirs, of 20%, so a comparison between elemental solids is rough. Its bonds to other elements weren't checked.", "slab": "W₆₀F₁₂, over 85 Å². The slab was cut from the bulk crystal, with 5 atomic layers. The lowest 2 are held at the bulk's places. The modified layer is the lowest, in r²SCAN+rVV10 in our DFT code, of those that learned potentials proposed after 24,953 trial structures. A plasma leaves a layer that is less ordered, and often thicker. Its lattice is r²SCAN+rVV10's, from our DFT code. Its free atoms were relaxed in r²SCAN in VASP, to a largest force of 0.03 eV/Å.", "threshold_in_r²SCAN": {"eV": 5.42, "between_eV": [5.365, 5.66], "found": "where the spare energy vanishes, by interpolation", "the_F_leaves_just_above_it_as": "F", "ratio_to_the_frozen_removal_energy": 1.02}, "the_kicked_atoms": {"about": "In r²SCAN, before the kick. Bonds are judged by distance, up to 1.25 times the covalent radii's sum, but none is counted between a compound's cations, and only one for an H on a non-metal. Bader's charges scatter by about 0.1 e between like atoms.", "kicked_mass_Da": 19.0, "depth_of_the_F_under_the_highest_atom_Å": 0.0, "bonds_to_the_rest_Å": {"F–W": [2.06, 2.13]}, "Bader_charges_e": {"the_kicked_F": -0.63, "mean_of_the_atoms_that_hold_it": {"W": 0.63}}}, "frozen_removal_energy": {"about": "The energy to take the kicked atoms far away with every atom frozen, theirs and the slab's, as single points on the r²SCAN structure. The slab and the free atoms are each neutral, and each the lowest that a few starting spins led to. The other methods start from r²SCAN's electronic states, and only rVV10 has long-range dispersion. Nothing relaxes, so it's more than a desorption energy.", "eV": {"r²SCAN": 5.31, "r²SCAN+rVV10": 5.41, "PBEsol": 5.59, "RPBE": 4.79}, "the_methods": "agree that it costs energy", "spread_eV": 0.8, "spread_%_of_r²SCAN's": 15.1, "moments_in_r²SCAN_μB": {"free F": 1, "the slab that is left": 0.01}}, "trials_in_r²SCAN": [{"kick_eV": 5.365, "outcome": "F comes clear, but would fall back", "after_fs": 67, "steps_calculated": 33, "highest_rise_Å": 2.72, "kinetic_energy_along_the_normal_eV": 0.6, "binding_that_remains_eV": 0.65, "spare_eV": -0.05, "gained_by_changes_of_spin_state_eV": 0.01, "drift_of_the_total_energy_%_of_the_kick": 0.2}, {"kick_eV": 5.66, "outcome": "F leaves", "after_fs": 68, "steps_calculated": 34, "highest_rise_Å": 2.92, "kinetic_energy_along_the_normal_eV": 0.84, "binding_that_remains_eV": 0.6, "spare_eV": 0.25, "gained_by_changes_of_spin_state_eV": 0.02, "drift_of_the_total_energy_%_of_the_kick": -0.2}, {"kick_eV": 7.731, "outcome": "F leaves", "after_fs": 47, "steps_calculated": 34, "highest_rise_Å": 3.04, "kinetic_energy_along_the_normal_eV": 2.93, "binding_that_remains_eV": 0.61, "spare_eV": 2.3, "gained_by_changes_of_spin_state_eV": 0.05, "drift_of_the_total_energy_%_of_the_kick": 0.1}], "the_slowest_flight_that_left": {"about": "In r²SCAN, after the kick of 5.66 eV. The rise, the kinetic energy and the pull are along the normal, for the centre of mass of the kicked atoms with any ligands that hung on them, less any that have broken away. Their moment is that within the PAW spheres, which hold only part of it.", "columns": ["fs", "rise_Å", "kinetic_energy_eV", "the_cell's_potential_energy_eV", "pull_back_eV_per_Å", "moment_μB"], "rows": [[7.38, 0.54, 4.44, 1.22, 3.32, 0.0], [16.2, 1.06, 2.82, 2.82, 2.67, 0.0], [25.38, 1.5, 1.83, 3.79, 1.82, 0.0], [39.2, 2.03, 1.2, 4.39, 0.75, 0.43], [55.61, 2.57, 0.93, 4.58, 0.38, 0.5]], "hardest_pull_eV_per_Å": 3.32, "at_a_rise_of_Å": 0.54, "as_F_comes_clear": {"angle_from_the_normal_deg": 4, "kinetic_energy_of_its_sideways_motion_eV": 0.0, "kinetic_energy_of_the_slab_eV": 0.15, "largest_move_of_an_atom_of_the_slab_Å": 0.13}}, "least_energy_of_a_particle_that_could_give_the_kick": {"about": "By the kinematics of one elastic head-on collision, from the r²SCAN threshold. They hold only for one direct hit from behind the atom, as by an electron that has crossed a thin foil, and aren't thresholds for a plasma's ions.", "an_ion_eV": {"He": 9.42, "Ne": 5.42, "Ar": 6.2, "Kr": 8.99, "Xe": 12.3}, "an_electron_keV": 44.9}, "tests_of_the_method": {"The frozen removal energy in r²SCAN on a shifted 4×4 mesh": {"eV": 5.33, "difference_eV": 0.02, "difference_%": 0.4}}, "structure": {"about": "In Å, with atoms counted from 0.", "cell": [[10.485, 0.0, 0.0], [-3.813, 8.088, 0.0], [0.0, 0.0, 24.6]], "symbols": ["W", "W", "W", "W", "W", "W", "W", "W", "W", "W", "W", "W", "W", "W", "W", "W", "W", "W", "W", "W", "W", "W", "W", "W", "W", "W", "W", "W", "W", "W", "W", "W", "W", "W", "W", "W", "W", "W", "W", "W", "W", "W", "W", "W", "W", "W", "W", "W", "W", "W", "W", "W", "W", "W", "W", "W", "W", "W", "W", "W", "F", "F", "F", "F", "F", "F", "F", "F", "F", "F", "F", "F"], "positions": [[-0.477, 4.718, 2.0], [0.0, 7.414, 2.0], [1.43, 0.674, 2.0], [1.906, 3.37, 2.0], [2.383, 6.066, 2.0], [4.289, 2.022, 2.0], [4.766, 4.718, 2.0], [5.242, 7.414, 2.0], [6.672, 0.674, 2.0], [7.149, 3.37, 2.0], [-2.86, 6.066, 2.0], [-0.953, 2.022, 2.0], [0.953, 5.392, 4.235], [5.242, 0.0, 4.235], [2.86, 1.348, 4.235], [3.336, 4.044, 4.235], [3.813, 6.74, 4.235], [5.719, 2.696, 4.235], [6.196, 5.392, 4.235], [0.0, 0.0, 4.235], [8.102, 1.348, 4.235], [-1.906, 4.044, 4.235], [-1.43, 6.74, 4.235], [0.477, 2.696, 4.235], [2.394, 6.055, 6.482], [6.683, 0.663, 6.481], [4.289, 2.032, 6.475], [4.765, 4.728, 6.475], [5.242, 7.424, 6.475], [7.16, 3.359, 6.481], [-2.849, 6.055, 6.482], [1.441, 0.663, 6.482], [-0.954, 2.032, 6.475], [-0.477, 4.728, 6.475], [-0.001, 7.424, 6.475], [1.917, 3.359, 6.482], [3.828, 6.71, 8.763], [8.117, 1.318, 8.763], [5.698, 2.694, 8.673], [6.175, 5.39, 8.673], [-0.021, -0.002, 8.673], [-1.891, 4.014, 8.763], [-1.414, 6.71, 8.763], [2.875, 1.318, 8.763], [0.456, 2.694, 8.673], [0.932, 5.39, 8.673], [5.222, -0.002, 8.673], [3.351, 4.014, 8.763], [5.39, 7.29, 11.034], [-0.805, 1.898, 11.034], [7.11, 3.407, 10.808], [-2.899, 6.103, 10.808], [1.391, 0.711, 10.808], [-0.328, 4.594, 11.034], [0.149, 7.29, 11.034], [4.438, 1.898, 11.034], [1.867, 3.407, 10.808], [2.344, 6.103, 10.808], [6.634, 0.711, 10.808], [4.914, 4.594, 11.034], [9.973, 3.183, 12.623], [0.44, 8.576, 12.623], [8.506, 7.39, 12.277], [7.555, 1.999, 12.277], [8.031, 4.695, 12.277], [4.729, 3.183, 12.624], [3.265, 7.391, 12.277], [2.788, 4.695, 12.277], [2.31, 1.999, 12.278], [5.684, 8.575, 12.624], [-0.036, 5.88, 12.623], [5.206, 5.879, 12.624]], "held_atoms": [0, 1, 2, 3, 4, 5, 6, 7, 8, 9, 10, 11, 12, 13, 14, 15, 16, 17, 18, 19, 20, 21, 22, 23], "kicked_atoms": [60], "direction_of_the_kick": [0, 0, 1], "moves_of_over_0.2_Å_by_the_end_of_the_trial_at_5.66_eV": {"F 60": [0.04, -0.1, 2.92]}}, "run_times": ["r²SCAN relaxation in VASP (72 atoms): 1,335 s on 32 vCPUs (AMD EPYC).", "single point in VASP (r²SCAN), 7 runs (71 to 72 atoms): 364 to 1,288 s each on 32 vCPUs (AMD EPYC, Intel Xeon).", "single points of a free atom or molecule in VASP, in several spin states (r²SCAN) (1 atoms): 45 s on 16 vCPUs (AMD EPYC).", "a leg of a r²SCAN trajectory in VASP, 9 runs (72 atoms): 1,836 to 8,047 s each on 32 vCPUs (AMD EPYC, Intel Xeon).", "single points in VASP (r²SCAN, r²SCAN+rVV10, PBEsol, RPBE), 2 runs (71 to 72 atoms): 452 to 586 s each on 32 vCPUs (AMD EPYC, Intel Xeon).", "single points of a free atom or molecule in VASP, in several spin states (r²SCAN, r²SCAN+rVV10, PBEsol, RPBE) (1 atoms): 59 s on 16 vCPUs (AMD EPYC).", "r²SCAN single point in VASP, with Bader's charges by critic2 (72 atoms): 326 s on 32 vCPUs (AMD EPYC)."]}